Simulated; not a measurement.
{"what": "Modifying a surface, as before an etch: added I, on bare Au(100)", "coverage": "4 I atoms in the cell, which is 3.0 per nm², or 1/4 for each (1×1) cell of the unreconstructed face", "series": "The coverage changes, through 1, 4, 8, 12 and 16 in the cell.", "method": "Plane-wave PAW DFT in our DFT code, with a smooth cutoff centred on 570 eV, a Γ-centred 3×3 mesh, a dipole correction, and Gaussian smearing of 0.2 eV, extrapolated to zero. Slabs and gases were relaxed in r²SCAN+rVV10. RPBE and rev-vdW-DF2 are single points on the r²SCAN+rVV10 structures and lattice, and of those only rev-vdW-DF2 has dispersion. The cell keeps the untreated lattice, so a modified layer can be strained. Energies have no zero-point, thermal or spin–orbit terms, and none is a barrier. Each slab's energy had a search for lower electronic states, spin-polarised ones included. Each gas is the lowest of a few shapes, in each functional's own lowest spin, which needn't be the measured ground state.", "starting_surface": "Au₈₀, over 134.5 Å². The slab was cut from the bulk crystal, with 5 atomic layers. The lowest 2 are held at the bulk's places. It lacks any reconstruction that needs a larger cell or another number of atoms, which the real clean face can have.", "search": "Basin hopping with short anneals, on the learned potentials PET-MAD-XS and PET-MAD-S (1.6), which have no spin, tried 10,628 structures, with the added atoms on the surface, in its bonds and beneath it. The lowest structures with other added elements were also tried here, first on a learned potential. The surface's own atoms could move, but none was added or lost. A structure didn't count if a molecule had come off, if two like added atoms had bonded, if one lay among the held atoms, or if it stood over 6 Å above the starting top. DFT calculated 16 of them and relaxed 10, with PET-MAD-S choosing the optimiser's steps. DFT ranked them without spin, apart from the few that had a search for lower states. The lowest in this cell needn't be the real surface's form, nor one that it can reach.", "known_errors": "This kind's check against measurements passed for structures, and missed for energies and levels. In r²SCAN+rVV10, 25 bond lengths of adatoms on metals, Si and Ge were off by a mean 1.3% (0.03 Å), and the commonest site was right in all 30 layers, though for I on Ni(100) the lowest structure was a rebuilt one, and not the measured overlayer. It overbound H, O, Cl and I on metals by a mean 12% of the bond to the free atom (0.41 eV in 14 cases, against a mark of 8%), and by 28% in the four with a halogen. On those 14, rev-vdW-DF2 erred by 12% and RPBE by 5%. They take the lowest calculated coverage, which can be below the measured one. In r²SCAN+rVV10, eight changes of a work function, ionisation energy or electron affinity were off by a mean 38% (0.51 eV, against a mark of 25%), and 11 of 12 measured signs were right. The largest error was 87% (2.6 eV), for O on diamond, where the search found a rebuilt layer that the real surface needn't have. Against nine measured enthalpies of reactions among main-group gases, the bare electronic energies were off by a mean 2% (0.16 eV) in r²SCAN+rVV10, 8% in RPBE, 5% in rev-vdW-DF2 and 2% in HSE06. Against four of tungsten's fluorides, which also lack spin–orbit coupling, r²SCAN+rVV10 overbound by a mean 7% (0.9 eV). Removal energies haven't been checked against measurements, and aren't etch rates. They can jump by several eV between coverages, with how well the hole heals. Of about 1,600 whose remaining atoms another calculation also reached, a fifth were over 10% lower with the rest in its lowest known form. RPBE's removal energies can be far below the others'. In one test each on Si, TiN and HfO₂, relaxing the slabs in RPBE at its own volume raised them by 1, 5 and 19% (up to 0.65 eV), which closed under a fifth of that difference. A second search, twice as hard and from another seed, ended over 0.05 eV a cell above or below the first in 3 of 78 plain overlayers, and in 33 of 76 rebuilt layers. Those 33 differed by a median 3% of the mean reaction energy (0.04 eV), and four by over 10%. On the same structures and one k-point, VASP differed from our DFT code by a mean 0.7% in both 173 reaction energies (0.01 eV) and 100 removal energies (0.03 eV).", "lowest_structure_in_r²SCAN+rVV10": "The added atoms lie on the surface, and break none of its back bonds.", "reaction_energies_eV (negative is downhill)": [{"reaction": "1/2 I₂(g) → I(surface)", "mean_from_the_starting_surface": {"r²SCAN+rVV10": -1.55, "RPBE": -0.72, "rev-vdW-DF2": -1.29}, "methods_on_its_sign": "they agree", "mean_from_1_to_4_in_the_cell": {"r²SCAN+rVV10": -1.56, "RPBE": -0.71, "rev-vdW-DF2": -1.29}}, {"reaction": "I(g) → I(surface)", "mean_from_the_starting_surface": {"r²SCAN+rVV10": -2.59, "RPBE": -1.72, "rev-vdW-DF2": -2.4}, "methods_on_its_sign": "they agree"}, {"reaction": "HI(g) → I(surface) + 1/2 H₂(g)", "mean_from_the_starting_surface": {"r²SCAN+rVV10": -1.5, "RPBE": -0.68, "rev-vdW-DF2": -1.28}, "methods_on_its_sign": "they agree"}], "taking_off_an_atom": {"about": "The energy to take one atom of the surface into the gas, alone or with ligands from within 5 Å. PET-MAD-S ranked up to 12 unlike atoms that have enough within that reach, mostly with only their own and the nearest others, and DFT relaxed what the easiest of those left behind. That had no further search, so each value is an upper bound on its reaction's energy in this cell. A lone atom was taken from a modified site. Bonds and moves are net changes, since a like atom can drop into the hole. Only these products were tried.", "from_this_surface": [{"leaves_as": "Au(g)", "its_unpaired_electrons_in_r²SCAN+rVV10": 1, "energy_eV": {"r²SCAN+rVV10": 3.85, "RPBE": 2.34, "rev-vdW-DF2": 3.36}, "methods_on_the_sign": "they agree", "bonds_cut": {"Au–Au": 7, "Au–I": 1}, "net_bonds_gained_by_the_rest": {"Au–I": 3}, "atoms_tried": 2, "largest_move_of_the_rest_Å": 1.64}, {"leaves_as": "AuI(g)", "its_unpaired_electrons_in_r²SCAN+rVV10": 0, "energy_eV": {"r²SCAN+rVV10": 3.84, "RPBE": 1.79, "rev-vdW-DF2": 3.25}, "methods_on_the_sign": "they agree", "bonds_cut": {"Au–Au": 7, "Au–I": 1}, "net_bonds_gained_by_the_rest": {"Au–I": 1}, "its_ligands": "It had 1 of its 1 ligand already.", "atoms_tried": 4, "largest_move_of_the_rest_Å": 1.7}, {"leaves_as": "AuI₃(g)", "its_unpaired_electrons_in_r²SCAN+rVV10": 0, "energy_eV": {"r²SCAN+rVV10": 5.69, "RPBE": 2.54, "rev-vdW-DF2": 4.77}, "methods_on_the_sign": "they agree", "bonds_cut": {"Au–Au": 8, "Au–I": 6}, "net_bonds_gained_by_the_rest": {"Au–Au": 1}, "its_ligands": "It had none of its 3 ligands, and took 3 from other atoms.", "atoms_tried": 1, "largest_move_of_the_rest_Å": 0.36, "with_the_rest_in_its_lowest_known_form": {"about": "Another calculation reached a lower structure of the remaining atoms, by taking Au off the surface with added I (1 in the cell). Getting there from this one may take several hops, which weren't calculated.", "energy_eV": {"r²SCAN+rVV10": 5.51, "RPBE": 2.44, "rev-vdW-DF2": 4.6}}}], "from_the_starting_surface": [{"leaves_as": "Au(g)", "its_unpaired_electrons_in_r²SCAN+rVV10": 1, "energy_eV": {"r²SCAN+rVV10": 4.23, "RPBE": 2.85, "rev-vdW-DF2": 3.81}, "methods_on_the_sign": "they agree", "bonds_cut": {"Au–Au": 8}, "atoms_tried": 1, "largest_move_of_the_rest_Å": 0.12}]}, "the_modified_layer": {"about": "All in r²SCAN+rVV10, as means over each group. For the surface's own atoms, two numbers are the values before and after the modification. Bonds are judged by distance. A back bond joins two of the starting surface's atoms, other than H and terminal groups, and counts as broken once it's 25% longer or another atom has gone into it. ICOHP (more negative for a stronger covalent bond, and not a bond energy) and the bond order ICOBI come from our DFT code's own, still provisional projection, and compare only between bonds of the same elements. Bader's charges are left out where their basins are in doubt. Löwdin's depend on the projection, and show only trends.", "added_atoms": [{"atoms": "4 I, bonded to 2 Au", "height_over_those_Å": 2.17, "Bader_charge_e": -0.11, "Löwdin_charge_e": -0.26, "I–Au": {"length_Å": 2.729, "ICOHP_eV": -1.55, "ICOBI": 0.29}}], "lowest_and_highest_added_atom_over_the_starting_top_Å": [2.23, 2.24], "mean_distance_to_the_nearest_like_added_atom_Å": {"I": 4.54}, "the_surface's_atoms": [{"atoms": "8 Au, bonded to 1 I of the added atoms", "rise_Å": 0.07, "Bader_charge_e": [-0.05, 0.01], "change_of_Löwdin_charge_e": 0.14, "back_bonds_an_atom": {"before": 8.0, "kept": 8.0}, "kept_back_bonds": {"to": "Au", "length_Å": [2.891, 2.952], "ICOHP_eV": [-0.71, -0.64], "ICOBI": [0.116, 0.1]}}], "broken_back_bonds_in_the_cell": 0}, "levels_eV": {"work_function_before_and_after": {"r²SCAN+rVV10": [5.12, 5.15], "RPBE": [4.85, 4.9], "rev-vdW-DF2": [5.31, 5.2]}, "its_change": {"r²SCAN+rVV10": 0.03, "RPBE": 0.05, "rev-vdW-DF2": -0.11}}, "other_structures": {"others_that_r²SCAN+rVV10_relaxed_to_within_0.01_to_0.2_eV_a_cell": 5, "some_with_other_sites_or_bonds (which needn't be the next lowest)": [{"r²SCAN+rVV10_energy_above_this_one_eV_a_cell": 0.36, "added_atoms": "2 I bonded to 3 Au; 1 I bonded to 2 Au; 1 I bonded to 4 Au. Broken bonds of the surface's own: 9. New ones: 7."}]}, "structure": {"about": "Relaxed in r²SCAN+rVV10, in Cartesian Å, and without its 48 deepest atoms.", "cell": [[11.597, 0.0, 0.0], [0.0, 11.597, 0.0], [0.0, 0.0, 28.0]], "added": ["I 5.76 7.01 12.42", "I 2.93 1.19 12.42", "I 11.56 4.62 12.42", "I 8.73 10.45 12.42"], "others": ["Au 4.13 7.26 10.25", "Au 7.41 7.17 10.25", "Au 1.29 1.37 10.25", "Au 9.93 4.33 10.25", "Au 1.61 4.42 10.25", "Au 4.56 1.46 10.25", "Au 10.36 10.13 10.25", "Au 7.08 10.22 10.25", "Au 10.10 1.45 10.15", "Au 10.19 7.25 10.15", "Au 4.30 10.14 10.14", "Au 4.40 4.35 10.14", "Au 1.36 7.30 10.13", "Au 7.16 4.29 10.13", "Au 7.33 1.50 10.13", "Au 1.53 10.09 10.13", "Au 0.03 2.92 8.23", "Au 5.83 8.68 8.23", "Au 2.86 2.88 8.22", "Au 8.66 8.72 8.22", "Au 5.79 5.84 8.15", "Au 11.59 5.75 8.15", "Au 2.91 0.04 8.15", "Au 8.70 11.55 8.15", "Au 8.69 5.81 8.14", "Au 0.01 0.02 8.14", "Au 2.89 5.78 8.14", "Au 5.80 11.58 8.14", "Au 8.73 2.92 8.11", "Au 5.76 2.88 8.11", "Au 2.94 8.67 8.11", "Au 11.56 8.72 8.11"]}, "run_times": ["r²SCAN+rVV10 relaxation of the starting surface in our DFT code, with other functionals' single points (80 atoms): 1,830 s on 16 vCPUs (AMD EPYC).", "r²SCAN+rVV10 relaxations of a gas in our DFT code, with other functionals' single points, 7 runs (1 to 4 atoms): 29 to 3,078 s each on 8 vCPUs (AMD EPYC, Intel Xeon).", "relaxations with the treatment undone, on the learned potential PET-MAD-S (1.6): 16 s on 32 vCPUs (AMD EPYC).", "r²SCAN+rVV10 relaxations of the surfaces that products leave behind, in our DFT code, with other functionals' single points, 2 runs (79 to 82 atoms): 999 to 3,879 s each on 32 vCPUs (AMD EPYC).", "basin hopping on the learned potentials PET-MAD-XS and PET-MAD-S (1.6), 2 runs (84 atoms): 661 to 761 s each on 16 vCPUs (Intel Xeon).", "r²SCAN+rVV10 relaxations of a coverage's candidates in our DFT code, with other functionals' single points (84 atoms): 4,624 s on 32 vCPUs (AMD EPYC).", "relaxations with a learned potential, and not DFT (84 atoms): 3 s on one shared H100."]}